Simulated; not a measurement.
{"formula": "VS2Br2", "space_group": "P-1", "property": "effective masses", "method": {"name": "r²SCAN+rVV10 without spin–orbit coupling or phonons, as the bare bands' conductivity masses, averaged over each edge's carriers at 300 K", "program": "The DFT code and BoltzTraP2 26.3.1"}, "notes": ["A carrier's mass is the harmonic mean over directions.", "The distance to the next band is the least at one k-point, among the states within 0.1 eV of the edge.", "The moments are held in their order, which a real crystal may have lost at 300 K. Another order, even of nearly the same energy, can halve or double a heavy mass.", "Coordinates of k are in the reciprocal axes of the conventional cell.", "The remaining notes are on the crystal's structure and ground state.", "Without a U, the gap in r²SCAN+rVV10 of a compound with moments on an open d shell can be several times too narrow.", "r²SCAN+rVV10 can choose the wrong magnetic order, or give one to a crystal that really has none."], "caution": "Some of these results are doubtful; see the notes after them.", "values": {"electron_mass_mₑ": 8.2, "electron_masses_by_direction_mₑ": {"at 20° from [110]": 4.8, "along [1−11]": 9.0, "at 19° from [10−1]": 22}, "electron_mass_within_layers_mₑ": 7.1, "electron_density_of_states_mass_mₑ": 9.3, "effective_density_of_conduction_states_at_300_K_per_cm3": 7.1e+20, "conduction_bottom_at": "near k = (0.2, 0.4, −0.19)", "distance_to_the_next_conduction_band_of_its_spin_eV": 0.08, "hole_mass_mₑ": 4.3, "hole_masses_by_direction_mₑ": {"at 7° from [10−1]": 2.7, "at 9° from [1−11]": 5.3, "at 29° from [111]": 6.9}, "hole_mass_within_layers_mₑ": 4.4, "hole_density_of_states_mass_mₑ": 5.8, "effective_density_of_valence_states_at_300_K_per_cm3": 3.5e+20, "valence_top_at": "zone-boundary point k = (−0.5, 0.5, 0.5)", "distance_to_the_next_valence_band_of_its_spin_eV": 0.22}, "structure": {"cell": {"a": 6.498, "b": 6.508, "c": 7.081, "alpha": 88.58, "beta": 112.66, "gamma": 120.31}, "sites": [["V", "2i", 0.1347, 0.3681, 0.0013], ["S", "2i", 0.1455, 0.5602, 0.297], ["S", "2i", 0.2012, 0.7363, 0.883], ["Br", "2i", 0.2397, 0.0829, 0.2343], ["Br", "2i", 0.3453, 0.3282, 0.7662]], "relaxed_in": "r²SCAN+rVV10", "starting_structure": "a calculated one, made by putting other elements into a structure from the Materials Project or the Crystallography Open Database and relaxing it with the learned potential PET-OMat"}, "ground_state": {"method": "r²SCAN+rVV10", "program": "dft", "energy_above_hull_meV_per_atom": 26, "magnetic_order": "antiferromagnetic"}, "notes_on_the_results": {"notes": ["HSE06 puts the valence top at zone-boundary point k = (0.5, 0, 0), so the holes' masses may differ from these.", "The gap of these bands, 1.44 eV, is well under HSE06's, 2.50, but HSE06 can overstate the gaps of such compounds, so either may be the nearer."], "on_the_method": {"known_error": "We have no test on magnets or on bands as narrow as its electrons' and holes', whose masses depend strongly on the functional, and whose real carriers often hop as small polarons."}}, "run_times": {"this_property": ["r²SCAN+rVV10 single point with band energies, 5 runs (10 atoms, 180 k-points, spin-polarised): from 21 s (bands at 293 k-points) to 1.8 min (bands at 320 k-points) on 16 vCPUs, summing to 4.5 min.", "BoltzTraP2, band interpolation and Boltzmann transport (10 atoms, 12 bands, 394 irreducible k-points): 6 s on 4 vCPUs (AMD EPYC).", "Together these used 72 vCPU-minutes."]}}